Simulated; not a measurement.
{"formula": "AuTaTe5", "space_group": "Cmcm", "property": "Mössbauer parameters", "of": {"nucleus": "197Au"}, "method": {"name": "r²SCAN+rVV10", "program": "dft", "known_error": "Those of linear gold(I) were 11 to 38% too small, and those of square-planar gold(III) up to 1.9 mm/s off, most of all where the measured one is near zero."}, "notes": ["Spin–orbit coupling is left out, which can move the gradients at and beside Au, Ta and Te. In our tests it moved some heavy elements' by next to nothing, and Bi's in Bi₂Se₃ by over half."], "values": {"sites": {"Au": {"isomer_shift_mm_per_s": null, "quadrupole_splitting_mm_per_s": 0.97, "Vzz_1e21_V_per_m2": 8.76, "asymmetry": 0.5, "Vzz_axis": "at 75° to its shortest bond (to Te)"}}}, "structure": {"cell": {"a": 3.803, "b": 13.762, "c": 15.798}, "sites": [["Au", "4a", 0, 0, 0], ["Ta", "4c", 0, 0.5025, 0.25], ["Te", "4c", 0, 0.1578, 0.25], ["Te", "8f", 0, 0.1071, 0.6544], ["Te", "8f", 0, 0.395, 0.5875]], "relaxed_in": "r²SCAN+rVV10", "starting_structure": "a guess, made by putting other elements into another crystal's structure, and relaxing or resizing it with learned potentials"}, "ground_state": {"method": "r²SCAN+rVV10", "program": "dft", "energy_above_hull_meV_per_atom": 0, "magnetic_order": "none"}, "notes_on_the_results": {"notes": ["The parameters are for atoms at rest. Velocities are for the γ ray of 77.3 keV. The splitting has the sign of eQVzz, for the ground level's tabulated quadrupole moment Q of +547 mb (Stone, IAEA, INDC(NDS)-0833, 2021).", "At Au the isomer shift comes out as +2.26 mm/s.", "At Au, a coarser mesh of k-points changes the quadrupole splitting by 0.11 mm/s.", "By Löwdin's projections in the DFT code, Au's d orbitals hold 9.55 electrons, and dxy + dx²−y² − (dxz + dyz)/2 − dz² is −0.07, with z along the axis of Vzz. These counts move charge from anions to cations, so they compare only between sites with like neighbours, and to about 0.03 electron. A positive imbalance makes Vzz more positive, but uneven p orbitals, which aren't counted, often outweigh it.", "The isomer shift is against a source in Pt, from the density at the nucleus by a straight line that is fitted to the measured shifts of 12 sites. It misses those by nearly a fifth of their range, so the shift isn't given as a value."]}, "run_times": {"this_property": ["r²SCAN+rVV10 single point with electric field gradients (14 atoms, 432 k-points): 3.5 min on 4 vCPUs (Intel Xeon).", "r²SCAN+rVV10 single point with electric field gradients on a coarser k-mesh as a check (14 atoms, 324 k-points): 2.2 min on 4 vCPUs (Intel Xeon).", "r²SCAN+rVV10 single point (14 atoms, 324 k-points): 34 s on 16 vCPUs (AMD EPYC).", "Together these used 32 vCPU-minutes."]}}